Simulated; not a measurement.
{"formula": "ScPdSb", "space_group": "F-43m", "property": "point defect", "of": {"defect": "interstitial H"}, "method": {"name": "r²SCAN supercell at one k-point, searched from several starting structures in PBEsol, corrected for its size, and set against HSE06's band edges", "program": "VASP 6.6.1, with our DFT code for the band edges and the permittivity, and pydefect 0.10.1 for the correction", "known_error": "Hydrogen's levels were 0.07 eV from measured ones on average in eight semiconductors; formation energies were 0.5 eV off for Schottky and Frenkel pairs, nearly all in halides, and a like calculation of neutral oxygen vacancies was 0.8 eV off."}, "notes": ["Charges from +1 to −1 were calculated, in a supercell of 48 atoms whose images lie 11.0 Å apart. There, at one mean-value k-point, away from Γ, VASP relaxed eleven defect structures with PBEsol, and then, with r²SCAN, the best at each charge that the defect held. A relaxation stops, often at its first step in the second functional, once it is predicted to gain under 4 meV more in the first or 8 meV in the second, and that gain is counted. One that runs out of steps may have up to 50 meV left. The size correction (after Kumagai and Oba) uses a static permittivity of 19.4.", "This method can miss carriers that trap themselves on low-spin Co in its oxides, so it may miss one on Pd here, and a shallow level may in truth be deep.", "H₂ is taken as no richer than at 1000 K and 1 bar, and all else is at 0 K."], "caution": "Some of these results are doubtful; see the notes after them.", "values": {"host_band_gap_eV": 0.47, "stable_charges": [1, 0, -1], "transition_levels": [{"charges": "+1/0", "above_valence_band_eV": 0.02, "below_conduction_band_eV": 0.45}, {"charges": "0/-1", "above_valence_band_eV": 0.02, "below_conduction_band_eV": 0.45, "kind": "shallow acceptor"}], "formation_energy_with_fermi_level_at_valence_band_top_eV": {"+1": 1.92, "0": 1.94, "-1": 1.96}, "formation_energy_with_fermi_level_in_mid_gap_eV": 1.73, "growth_for_these_energies": {"favours_the_defect": "most", "chemical_potentials_from_elements_at_0_K_eV": {"H": -0.71}, "in_equilibrium_with": ["H₂ gas at 1000 K and 1 bar"]}}, "structure": {"cell": {"a": 6.342}, "sites": [["Sc", "4a", 0, 0, 0], ["Pd", "4c", 0.25, 0.25, 0.25], ["Sb", "4b", 0.5, 0.5, 0.5]], "relaxed_in": "r²SCAN", "starting_structure": "a calculated one from the Materials Project"}, "ground_state": {"method": "r²SCAN", "program": "our DFT code", "energy_above_hull_meV_per_atom": 0, "magnetic_order": "none"}, "notes_on_the_results": {"notes": ["Aligned by the mean electrostatic potential, HSE06's valence-band top lies 0.02 eV below r²SCAN's, and its conduction-band bottom 0.10 eV above r²SCAN's, whose gap is 0.34 eV with the supercell's settings. These values leave out spin–orbit coupling, which narrows the ground state's gap by 0.06 eV. Unless it is said below, a deep level stays put while those edges move, so its depth changes by that edge's shift.", "The level (0/−1) is shallow: no deeper state of its hole was found by a search that began in PBEsol, and a hydrogen-like model with a calculated band mass of 0.56 free-electron masses binds it by roughly 0.02 eV.", "At a charge of +1, it has 1 Pd at 1.65 Å. At a charge of −1, it has 4 Sc at 2.49 to 2.63 Å and 4 Sb at 2.76 to 2.85 Å.", "The level (+1/0) lies so near the valence-band top that the charge +1 may not be stable. Only its likeliest places were calculated, so a lower one may have been missed. Only the nearest neighbours are listed, so longer bonds may be left out.", "The remaining notes are on the crystal's structure and ground state.", "Without spin–orbit coupling, a narrow gap in r²SCAN of a compound of Sb, Te, Hg or Tl can be too wide as well as too narrow."]}, "run_times": {"this_property": ["Our DFT code, r²SCAN single point (3 atoms, 5×5×5 k-mesh): 5 s on 4 vCPUs (AMD EPYC).", "Our DFT code, HSE06 single point with band energies (3 atoms, 6×6×6 k-mesh, bands at 1 k-point): 17 s on 16 vCPUs (AMD EPYC).", "Our DFT code, r²SCAN single point with band energies (3 atoms, 7×7×7 k-mesh, bands at 4 k-points): 6 s on 4 vCPUs (AMD EPYC).", "Our DFT code, r²SCAN DFPT Γ-point phonons, permittivity and Born charges with their ground state (3 atoms, 7×7×7 k-mesh, further k-points of its own for the field's response): 25 s on 4 vCPUs (AMD EPYC).", "pydefect, finite-size charge corrections, 11 runs: 2 to 3 s each on 4 vCPUs, summing to 28 s.", "Its runs, timed or not, include those on the perfect crystal, and any on an element, but not those behind its hull of competing phases."]}}